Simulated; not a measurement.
{"property": "adsorption energy", "adsorbate": "BH3", "adsorbate_name": "borane", "adsorbate_formula": "H3B", "surface": "Ru(0001), with a quarter layer of O in hcp hollows (2×2)", "series": ["Adsorption of compounds of B on Ru(0001), with a quarter layer of O in hcp hollows (2×2), changing the ligands", "Adsorption of the compounds MH3 on Ru(0001), with a quarter layer of O in hcp hollows (2×2), changing the central atom M", "Adsorption of BH3 on the metals, nitrides and oxides that meet in selective deposition, changing the surface", "Adsorption of BH3 on Ru(0001), changing how the surface is ended"], "definition": "The energy of the slab with one adsorbate, less those of the relaxed clean slab and the free adsorbate, so that a negative one means binding. It has no zero-point, thermal or spin–orbit term.", "method": "Plane-wave PAW DFT, with a dipole correction and Gaussian smearing of 0.2 eV, extrapolated to none. r²SCAN+rVV10 relaxed the slabs at a cutoff of 570 eV with a shifted 2×2 mesh, and their energies are single points with a shifted 3×3 mesh. rev-vdW-DF2, vdW-DF2 and RPBE each relaxed the lowest structure and its references again, with no search of its own (so a looser form may be lower in it) and with the slab scaled to its own lattice, at 510 eV (570 for vdW-DF2). The free adsorbate is in a box, at Γ with 0.01 eV of smearing. The DFT code's cutoffs are the middle of a smooth edge, and its single points have its search for lower electronic states. The slab's runs have no spin.", "slab": "The slab was cut from the bulk crystal, with 4 atomic layers. The lowest 2 are held at the bulk's places. Its cell has 64 Ru and 4 O, and one adsorbate on one side, which is 0.99 per nm².", "search": "The learned potential PET-MAD with D3 and another learned potential proposed poses from 208 starts and 48 further moves. DFT took a few steps in 12 trials, and went on to relax 4. The search was for the whole molecule, and didn't look for its reactions, whose products may lie much lower. Starts were put in contact, so a barrier may lie between the gas and a structure here.", "known_errors": "This sort of face wasn't checked against measurements. On others r²SCAN+rVV10 mostly bound small adsorbates too strongly, with mean errors of 23% for atoms, radicals and CO on bare metals, 31% for other molecules there and 41% on bare conducting compounds. Against the RPA on its own structures, on Cu, Ru, Mo and TiN, r²SCAN+rVV10 bound molecules more strongly by 0.42 eV on average (44%, in 38 cases), and atoms and radicals by 0.45 eV (12%, in 17). rev-vdW-DF2 did so by 21% and 13%. In 70 random cases, two searches that were at least as thorough as this one differed by over 0.05 eV in five (by up to 1.2 eV, or about 50%), and in a sixth only one of them found a minimum with the molecule whole. So a lower structure is missed in a few per cent or more. In 25 cases, 1.3 to 2 times the area moved the energy by 0.02 eV on average (1%), and 0.19 at most. On ten metallic faces two more held layers moved CO's and O's energies by 0.06 eV on average (2%), and by 0.13 at most.", "notes": ["The energies count from a single molecule, but its vapour can be largely dimers or larger clusters, from which it would bind less strongly."], "adsorption_energy_eV": {"r²SCAN+rVV10": -2.4, "rev-vdW-DF2": -2.2, "vdW-DF2": -1.07, "RPBE": -1.62}, "agreement": "The 4 functionals agree on the sign. They span 1.33 eV, or 55% of r²SCAN+rVV10's value.", "the_same_from_half_of_B2H6_eV": {"r²SCAN+rVV10": -1.32, "rev-vdW-DF2": -1.18, "vdW-DF2": -0.36, "RPBE": -0.65}, "lower_product_from_another_start": {"about": "So in r²SCAN+rVV10 the whole adsorbate is at best metastable. The barrier to this wasn't calculated and may be high, and other products may lie lower.", "binding": "It is split into BH2 (bonded to the surface's O and Ru) and H (bonded to the surface's Ru). Within the adsorbate 1 B–H bond opened. Within the slab 2 Ru–O bonds opened.", "energy_from_the_same_zero_eV": {"r²SCAN+rVV10": -2.88, "rev-vdW-DF2": -2.67, "vdW-DF2": -1.43, "RPBE": -2.16}}, "log10_of_the_desorption_rate_per_s": {"about": "Only an estimate, which takes the binding energy for the barrier. Its prefactor of 1e15 per second is assumed, and could be off by two or three powers of ten. Each 0.1 eV of error in the energy is about another, and r²SCAN+rVV10 mostly binds too strongly, so the true rate is probably higher, and may lie outside the range. A reaction may come first.", "150 °C": {"r²SCAN+rVV10": -14, "range_over_the_functionals": [-14, 2]}, "300 °C": {"r²SCAN+rVV10": -6, "range_over_the_functionals": [-6, 6]}}, "in_r²SCAN+rVV10": {"geometry": {"about": "A bond here is a distance within 0.4 Å of the sum of two covalent radii, or 0.3 Å with H.", "binding": "Its B is bonded to 3 Ru of the surface; 2 of its H are each bonded to 1 Ru of the surface.", "bonds_to_the_surface": {"adsorbate B (which had bonds to 3 H) to surface Ru (which had 1 O among its neighbours)": {"ang": [2.17, 2.22], "bond_index_ICOBI": [0.55, 0.36]}, "adsorbate H (which had bonds to 1 B) to surface Ru (which had 1 O among its neighbours)": {"ang": [1.71], "bond_index_ICOBI": [0.27]}, "adsorbate B (which had bonds to 3 H) to surface Ru": {"ang": [2.24], "bond_index_ICOBI": [0.37]}, "adsorbate H (which had bonds to 1 B) to surface Ru": {"ang": [1.74], "bond_index_ICOBI": [0.24]}}, "height_of_its_lowest_B_over_the_outermost_O_ang": 0.48, "its_most_changed_bonds_free_and_adsorbed_ang": {"B–H": [[1.19, 1.363], [1.191, 1.362], [1.19, 1.2]]}, "angles_free_and_adsorbed_deg": {"at its bonded B": [[120.0, 120.0, 120.0], [95.8, 100.8, 119.1]]}, "largest_move_in_the_slab_but_for_H_ang": {"O": 0.19}, "shortest_distance_to_its_periodic_images_ang": 8.49}, "parts_of_the_energy_eV": {"straining_the_slab": 0.29, "straining_the_adsorbate": 1.98, "joining_the_two_in_those_shapes": -4.67}, "rVV10's_term_within_the_whole_eV": -0.24, "bader_charges_e": {"net_on_the_adsorbate's_atoms": -0.17, "at_its_closest_bonds_before_and_after": {"surface Ru (which had 1 O among its neighbours)": [0.24, 0.19], "adsorbate B (which had bonds to 3 H)": [1.93, 1.14], "adsorbate H (which had bonds to 1 B)": [-0.64, -0.36], "surface Ru": [-0.01, 0.08]}}, "dipole_of_the_free_adsorbate_debye": 0.0, "work_function_clean_and_covered_eV": [5.29, 5.29], "d_band_centre_of_the_clean_site_from_the_fermi_level_eV": {"Ru": -1.81}, "vibrations": {"about": "Harmonic and unscaled. The slab is fixed. Modes against the surface are rough, and those under 100 cm⁻¹ aren't listed.", "free_per_cm": [2690, 2689, 2552, 1195, 1195, 1156], "adsorbed_per_cm": [2553, 1702, 1659, 1459, 1376, 794, 691, 563, 505, 481, 363, 287], "change_of_zero_point_energy_on_adsorption_eV": 0.06}, "structure": {"about": "In Å, from the slab's nearest atom, with z along the outward normal.", "cell_ang": [[10.788, 0.0, 0.0], [-5.394, 9.343, 0.0], [0.0, 0.0, 24.0]], "adsorbate": ["B -0.03 -1.65 1.49", "H -1.31 -2.10 1.56", "H 0.22 -0.32 1.67", "H 0.40 -2.00 2.55"], "nearest_atoms_of_the_slab": ["Ru 0.00 0.00 0.00", "Ru -1.40 -2.31 -0.16", "Ru 1.31 -2.29 -0.09", "O -1.56 0.90 1.01", "O 1.32 -4.00 1.03", "Ru 2.58 -0.02 -0.14", "Ru -2.87 -0.01 -0.15", "Ru -4.11 -2.23 -0.13", "Ru -0.14 -4.71 -0.13", "O -4.11 -3.88 1.00", "Ru -2.68 -4.70 -0.12", "Ru 1.28 2.36 -0.21", "Ru -1.42 2.46 -0.15", "Ru -0.03 -1.53 -2.23"]}}, "as_the_other_functionals_relaxed_it": {"rev-vdW-DF2": {"lattice_longer_by_percent": 0.5, "bond_from_its_B_to_Ru_ang": 2.18}, "vdW-DF2": {"lattice_longer_by_percent": 3.6, "bond_from_its_B_to_Ru_ang": 2.27}, "RPBE": {"lattice_longer_by_percent": 1.4, "bond_from_its_B_to_Ru_ang": 2.19}}, "orbital_levels_from_the_vacuum_eV": {"about": "An empty level within 1.2 eV of the vacuum is left out.", "r²SCAN+rVV10": {"free_adsorbate": {"highest_filled": -8.79, "lowest_empty": -2.52}}}, "runs_below": "They are those on the slab with its adsorbate, and any that ran out of memory. The references' had like inputs, and are left out with their warnings. The first steps were stopped after six on purpose, which the DFT code can call a failure.", "run_times": ["relaxations with a learned potential, and not DFT (72 atoms): 20 s on one shared H100.", "search for poses with the learned potential PET-MAD-S 1.6.0 and D3 (72 atoms): 471 s on 16 vCPUs (Intel Xeon).", "r²SCAN+rVV10 first steps from several poses in the DFT code, 4 runs (72 atoms): 472 to 767 s each on 8 vCPUs (AMD EPYC, Intel Xeon).", "r²SCAN+rVV10 relaxation, 3 runs (72 atoms): 215 to 650 s each on 8 vCPUs (AMD EPYC, Intel Xeon).", "r²SCAN+rVV10 forces at displaced structures, for vibrations, in the DFT code (72 atoms): 3,645 s on 8 vCPUs (Intel Xeon).", "r²SCAN+rVV10 single point, 2 runs (72 atoms): 348 to 722 s each on 8 vCPUs (AMD EPYC).", "rev-vdW-DF2 relaxation, 2 runs (72 atoms): 181 to 463 s each on 8 vCPUs (Intel Xeon).", "rev-vdW-DF2 single point, 2 runs (72 atoms): 198 to 297 s each on 8 vCPUs (Intel Xeon).", "vdW-DF2 relaxation, 2 runs (72 atoms): 153 to 692 s each on 8 vCPUs (AMD EPYC, Intel Xeon).", "vdW-DF2 single point, 2 runs (72 atoms): 67 to 130 s each on 8 vCPUs (AMD EPYC).", "RPBE relaxation, 2 runs (72 atoms): 228 to 336 s each on 8 vCPUs (Intel Xeon).", "RPBE single point, 2 runs (72 atoms): 173 to 205 s each on 8 vCPUs (Intel Xeon)."]}